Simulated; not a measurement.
{"formula": "Ba3Zr2S7", "space_group": "P4_2/mnm", "property": "relaxed structure and ground state", "method": {"name": "revPBE", "program": "dft", "in_general": "The crystal is relaxed with density functional theory in a plane-wave PAW code, using revPBE, a GGA functional, with spin. DFT starts from a learned potential's guess (PET-MAD or PET-OMat) where that lies near the starting structure, and from the starting structure too where the guess goes far. A few collinear magnetic orders are tried wherever a moment survives, and the relaxation keeps the starting symmetry unless such an order lowers it. All this is at 0 K, for perfectly ordered crystals, without zero-point energy, spin–orbit coupling, a Hubbard U or long-range dispersion forces."}, "values": {"volume_Å3_per_atom": 27.7, "density_g_per_cm3": 4.09, "formation_energy_eV_per_atom": -1.845, "band_gap_eV": 0.89, "least_direct_gap_eV": 1.03, "magnetic_order": "none"}, "structure": {"cell": {"a": 7.2, "c": 25.644}, "sites": [["Ba", "4f", 0.2448, 0.2448, 0], ["Ba", "8j", 0.2663, 0.2663, 0.1811], ["Zr", "8j", 0.251, 0.251, 0.4], ["S", "4e", 0, 0, 0.1134], ["S", "4e", 0, 0, 0.4182], ["S", "4g", 0.2055, 0.7945, 0], ["S", "8h", 0, 0.5, 0.0961], ["S", "8j", 0.2128, 0.2128, 0.3025]], "relaxed_in": "revPBE", "starting_structure": "a measured one from the Crystallography Open Database", "before_relaxation": {"space_group": "P4_2/mnm", "cell": {"a": 7.057, "c": 25.371}, "sites": [["Ba", "4f", 0.2462, 0.2462, 0], ["Ba", "8j", 0.2605, 0.2605, 0.1815], ["Zr", "8j", 0.2503, 0.2503, 0.4002], ["S", "4e", 0, 0, 0.1089], ["S", "4e", 0, 0, 0.4159], ["S", "4g", 0.2141, 0.7859, 0], ["S", "8h", 0, 0.5, 0.0955], ["S", "8j", 0.2218, 0.2218, 0.302]]}}, "measured": ["Measured at 153 K: a = 7.057 Å and c = 25.371 Å (Hung et al., Acta Crystallographica C, 1997; COD 2006288). The relaxed volume is 5.2% larger. In the measured cell, the relaxed fractional coordinates put every atom within 0.12 Å of its measured place."], "notes_on_the_results": {"notes": ["Relaxed Ba₃Zr₂S₇: space group P4_2/mnm, 48 atoms in the primitive cell, 27.70 Å³ per atom, 4.09 g/cm³", "Neighbours: Ba1 has 12 S at 3.25 to 3.97 Å [BaS₁₂ cuboctahedron]. Ba2 has 9 S (7 at 3.16 to 3.49 and 2 at 4.01 Å). Zr has 6 S at 2.53 to 2.60 Å [ZrS₆ octahedron]. S1 and S3 have 2 Zr at 2.56 to 2.60 Å (160 to 165° apart) and 4 Ba (2 at 3.22 to 3.25 and 2 at 3.83 to 3.97 Å). S2 and S4 have 2 Zr at 2.55 to 2.60 Å (159 to 176° apart) and 4 Ba at 3.34 to 3.54 Å. S5 has 1 Zr at 2.53 Å and 5 Ba (1 at 3.16, 2 at 3.25 and 2 at 4.01 Å).", "Formation energy: −1.845 eV per atom, from bcc Ba (space group Im-3m), hcp Zr (space group P6_3/mmc) and orthorhombic S₈ (space group Fddd).", "Magnetism: no moments survive from a start with parallel spins.", "Band gap (revPBE): 0.89 eV, indirect, from M to Γ. The least direct gap is 1.03 eV, at Γ."]}, "run_times": {"this_calculation": ["The learned potential PET-MAD, first guess at the structure, which DFT may not use (48 atoms): 22 s on 4 vCPUs (AMD EPYC).", "revPBE single point, 3 runs (48 atoms): from 13 s (32 k-points) to 26 s (16 k-points, spin-polarised) on 16 vCPUs (Intel Xeon), summing to 62 s.", "revPBE relaxation (48 atoms, 16 k-points, 6 steps): 46 s on 16 vCPUs (AMD EPYC).", "revPBE single point with band energies, 2 runs (48 atoms, 18 k-points): 19 s (bands at 24 k-points) and 31 s (bands at 6 k-points) on 16 vCPUs.", "Together these used 44 vCPU-minutes."]}}